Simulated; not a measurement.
{"material": "amorphous SiO₂/largely crystalline HfO₂ with an oxide layer of 75% Pm and 25% Sn", "family": "dipole layers between amorphous silica and largely crystalline hafnia", "design": {"dopant": "Sn", "codopant": "Pm", "share": 75}, "added_cations_1e14_per_cm2": {"Pm": 5.44, "Sn": 1.81}, "method": "Learned potentials made this structure. NEP89 quenched the two films, and PET-MAD relaxed them, and then, with every mass set to 25 u, melted the middle of the stack at 5000 K, held it at 3200 K for 4.5 ps, cooled it to 1400 K in 9 ps and then to 100 K, and relaxed it. r²SCAN in our DFT code at 500 eV (PAW, Γ point, dipole correction) then relaxed it for up to 12 steps, towards 0.12 eV/Å. Atoms tagged 0 stayed where the potentials put them, and those tagged 2 moved as one body. The undoped stacks' and crystalline oxides' values were calculated beforehand in our DFT code, with the same PAW files. A threshold shift is the vacuum step of a blank, which is the same stack with a layer of HfO₂, less this stack's. The learned potential is poor for open 4f shells, so it melted La in place of Pm, and only the DFT relaxation tells the two apart. There Pm is trivalent, with its 4f electrons held in the core, so their levels are left out of the gap.", "check_against_measurements": "This method missed its check: for six elements, differences between mean shifts were 0.32 V off, where 0.25 was allowed and predicting no change gives 0.44. That supports a large change's direction, and not its size. The other quantities are unchecked. No measured shift was compared for Pm. No measured shift was compared for Sn.", "limits": "There is no silicon channel, gate metal or fixed charge, and the layer was put at the interface by hand. The potentials have no explicit long-range electrostatics. PET-MAD's energies favour large dipoles more than r²SCAN's do, so it probably exaggerates differences between layers. The slab's free faces can set its gap. The melt's height is fixed by an assumed volume for each oxide, which the added thickness mostly repeats.", "note": "This is one small glass. Its step scatters from glass to glass by 0.6 to 1.2 V, depending on the layer, so only the mean of many is a prediction. A state's shares are as our DFT code divides it among the atoms, and another division would give other shares.", "caution": "Some of these results are doubtful; see the notes after them.", "zero_of_the_shifts": "The blank only adds HfO₂ to HfO₂, which should shift nothing, yet its vacuum step lies 0.26 ± 0.05 V from that of the stack with no layer, for an unknown cause. So the zero of these shifts is unsure by about that much, and those from the blank were mostly more negative than the measured ones.", "threshold_shift_of_all_cells_V": {"mean": -0.425, "standard_error": 0.08, "cells": 123, "mean_from_the_stack_with_no_layer": -0.168}, "r2SCAN": {"vacuum_step_hafnia_less_silica_eV": -1.197, "slab_gap_eV": 3.701, "highest_filled_state_shares": {"Si": 0.0, "O": 0.94, "Hf": 0.04, "Sn": 0.01, "Pm": 0.01}, "lowest_empty_state_shares": {"Si": 0.01, "O": 0.55, "Hf": 0.04, "Sn": 0.34, "Pm": 0.06}, "threshold_shift_V": -0.07, "largest_force_left_eV_per_angstrom": 0.104, "dopants": {"Pm": {"effective_coordination_number": 5.59, "oxygen_bond_angstrom": 2.371, "share_of_its_oxygens_on_Si": 0.48, "share_of_its_oxygens_on_Hf": 0.44}, "Sn": {"effective_coordination_number": 4.92, "oxygen_bond_angstrom": 2.027, "share_of_its_oxygens_on_Si": 0.22, "share_of_its_oxygens_on_Hf": 0.33}}, "Si_O_Si_bridges": 42, "oxygens_on_one_Si": 12, "O_O_bonds": 0}, "structure_from_the_learned_potentials": {"cell_angstrom": [10.5, 10.5, 29.0], "elements": "Si O Si O O O O O O Si O O Si O O O Si O O O Si O O O Si O O O O O Si O Si Si Si Si Si Si O O O O O Si Si O O O Si O O Si O Si Si O O Si O Si O O O O Si O O O O O Si O O O O Hf O O O O Hf O O Hf O Hf Hf O O O O O Hf O Hf O Hf O Hf Hf Hf O Hf O Hf O Hf O Hf O O Hf O O Hf O Hf O O O O O O Hf Hf Hf Hf O O O O Hf O O O O O O O O O Hf O O O O Sn O O Pm Pm O Pm Pm O O Pm O O Pm O Sn O O O", "tags": "110101100111101110000000111110101111000111001001001010011001101110010001122221121222121211112112111212122211222112112211121112211222222211112212111111111111111111111", "positions_angstrom": [[9.135, 3.927, 13.05], [7.452, 0.759, 16.119], [9.562, 9.841, 6.356], [10.031, 7.232, 11.476], [8.583, 8.67, 5.748], [6.137, 2.084, 17.987], [1.825, 1.845, 11.862], [3.155, 3.699, 7.911], [9.185, 4.072, 5.651], [3.366, 5.298, 11.405], [2.394, 0.297, 9.741], [10.374, 9.897, 11.633], [7.738, 8.174, 9.536], [2.905, 9.26, 7.643], [3.623, 8.629, 10.334], [6.097, 3.428, 9.836], [2.528, 9.245, 9.261], [1.441, 1.63, 7.346], [7.373, 2.01, 5.83], [2.531, 6.176, 7.361], [7.741, 3.559, 6.282], [5.068, 5.57, 7.64], [2.299, 7.861, 5.42], [6.284, 1.317, 8.102], [3.0, 1.106, 10.989], [1.132, 2.999, 9.614], [9.191, 8.85, 9.567], [4.617, 4.359, 11.825], [8.281, 2.676, 13.566], [8.574, 0.166, 7.372], [6.671, 8.798, 12.248], [7.752, 3.458, 7.937], [3.732, 8.992, 11.93], [7.093, 2.456, 9.01], [5.219, 3.03, 11.113], [6.246, 0.604, 17.26], [7.122, 0.737, 6.845], [2.515, 6.272, 5.743], [0.587, 4.054, 7.366], [3.876, 0.152, 11.966], [5.945, 2.124, 12.188], [3.435, 5.586, 9.797], [2.121, 0.061, 5.442], [1.067, 1.28, 5.777], [8.529, 6.615, 11.646], [4.037, 5.784, 5.266], [10.129, 0.573, 5.443], [1.191, 8.446, 9.689], [3.575, 5.255, 8.195], [0.416, 9.106, 6.867], [8.15, 1.774, 9.98], [7.108, 8.424, 6.446], [10.216, 3.221, 11.984], [5.492, 5.781, 6.08], [1.964, 9.177, 6.317], [7.01, 10.123, 13.08], [7.674, 7.572, 12.668], [1.657, 3.068, 8.083], [7.347, 8.009, 8.006], [1.134, 3.164, 11.193], [7.799, 6.683, 10.2], [6.373, 9.893, 6.287], [3.321, 6.448, 12.497], [1.952, 4.464, 11.688], [10.394, 8.649, 10.656], [0.985, 2.749, 5.068], [1.237, 5.369, 5.195], [6.846, 9.056, 10.615], [6.233, 7.219, 5.814], [6.572, 4.59, 5.754], [0.334, 4.105, 5.765], [2.892, 8.885, 15.858], [4.84, 0.42, 16.526], [2.371, 8.16, 22.111], [0.608, 3.227, 23.926], [4.12, 7.047, 22.398], [5.866, 5.64, 21.912], [0.655, 1.746, 20.145], [4.129, 1.496, 20.166], [7.624, 0.42, 23.863], [3.72, 7.899, 17.492], [4.116, 3.231, 23.925], [0.614, 0.418, 23.869], [4.114, 1.796, 22.4], [4.476, 6.994, 15.573], [0.62, 7.044, 22.405], [9.096, 5.345, 19.619], [7.612, 3.23, 23.922], [0.486, 9.107, 16.949], [0.967, 3.269, 16.396], [0.701, 9.778, 20.055], [0.022, 0.536, 15.335], [9.362, 4.379, 23.499], [3.654, 4.451, 15.262], [5.661, 5.758, 19.562], [2.358, 0.383, 21.914], [9.452, 0.576, 19.841], [5.932, 3.163, 15.421], [9.282, 10.244, 16.658], [2.362, 4.379, 23.5], [2.409, 0.44, 19.739], [5.864, 2.911, 22.104], [0.634, 8.248, 18.802], [4.112, 5.67, 23.866], [0.61, 1.793, 22.397], [4.126, 8.479, 23.926], [7.545, 8.159, 18.301], [0.725, 6.884, 20.296], [5.865, 4.38, 23.494], [7.62, 8.479, 23.924], [5.87, 8.163, 22.103], [1.881, 0.172, 16.032], [0.361, 4.431, 19.896], [9.363, 5.639, 21.919], [2.265, 5.478, 19.803], [5.619, 7.481, 18.156], [9.373, 9.632, 23.495], [9.374, 8.161, 22.111], [4.601, 4.102, 20.001], [2.019, 1.183, 17.83], [5.15, 4.966, 17.683], [0.625, 8.476, 23.932], [7.468, 5.507, 15.743], [5.954, 2.66, 19.884], [0.53, 3.054, 18.311], [7.615, 1.795, 22.393], [5.873, 9.629, 23.495], [7.521, 6.914, 20.044], [2.872, 9.249, 18.722], [5.867, 0.387, 21.912], [7.611, 5.672, 23.872], [7.62, 7.046, 22.399], [4.117, 0.42, 23.868], [2.361, 2.907, 22.114], [9.368, 0.386, 21.908], [2.356, 5.635, 21.916], [8.265, 8.46, 16.416], [7.743, 1.637, 20.304], [3.962, 6.696, 20.21], [2.915, 1.533, 15.011], [0.614, 5.668, 23.876], [2.371, 9.629, 23.5], [9.45, 6.892, 18.261], [9.362, 2.914, 22.106], [9.574, 1.398, 17.942], [3.924, 2.284, 10.438], [2.884, 7.33, 14.323], [8.459, 5.116, 12.204], [7.261, 4.331, 19.719], [5.348, 1.18, 14.152], [1.724, 3.791, 14.416], [9.354, 4.244, 17.862], [9.635, 6.496, 15.844], [8.221, 3.144, 16.033], [2.378, 3.883, 18.6], [9.831, 4.506, 14.383], [3.826, 2.871, 17.108], [2.16, 6.782, 18.094], [6.687, 9.984, 18.312], [8.667, 0.907, 11.902], [2.575, 8.823, 13.047], [5.489, 5.2, 15.728], [1.286, 6.354, 14.864], [9.137, 9.394, 18.79], [5.125, 8.42, 12.534]]}, "structure_after_r2SCAN": {"cell_angstrom": [10.5, 10.5, 29.0], "elements": "Si O Si O O O O O O Si O O Si O O O Si O O O Si O O O Si O O O O O Si O Si Si Si Si Si Si O O O O O Si Si O O O Si O O Si O Si Si O O Si O Si O O O O Si O O O O O Si O O O O Hf O O O O Hf O O Hf O Hf Hf O O O O O Hf O Hf O Hf O Hf Hf Hf O Hf O Hf O Hf O Hf O O Hf O O Hf O Hf O O O O O O Hf Hf Hf Hf O O O O Hf O O O O O O O O O Hf O O O O Sn O O Pm Pm O Pm Pm O O Pm O O Pm O Sn O O O", "tags": "110101100111101110000000111110101111000111001001001010011001101110010001122221121222121211112112111212122211222112112211121112211222222211112212111111111111111111111", "positions_angstrom": [[9.348, 3.753, 12.995], [7.941, 0.504, 15.818], [9.562, 9.841, 6.356], [10.139, 7.104, 11.437], [8.583, 8.67, 5.748], [6.675, 1.823, 17.66], [2.01, 1.823, 11.895], [3.155, 3.699, 7.911], [9.185, 4.072, 5.651], [3.463, 5.209, 11.37], [2.444, 0.23, 9.8], [10.317, 9.793, 11.503], [7.895, 8.026, 9.489], [2.905, 9.26, 7.643], [3.816, 8.616, 10.275], [6.178, 3.444, 9.825], [2.636, 9.196, 9.275], [1.441, 1.63, 7.346], [7.373, 2.01, 5.83], [2.531, 6.176, 7.361], [7.741, 3.559, 6.282], [5.068, 5.57, 7.64], [2.299, 7.861, 5.42], [6.284, 1.317, 8.102], [3.145, 1.039, 10.996], [1.214, 2.941, 9.614], [9.397, 8.557, 9.377], [4.663, 4.222, 11.835], [8.513, 2.49, 13.522], [8.574, 0.166, 7.372], [6.886, 8.692, 12.208], [7.752, 3.458, 7.937], [3.913, 8.935, 11.885], [7.134, 2.433, 8.998], [5.337, 2.947, 11.084], [6.75, 0.327, 16.955], [7.122, 0.737, 6.845], [2.515, 6.272, 5.743], [0.587, 4.054, 7.366], [4.055, 0.095, 11.949], [6.161, 2.036, 12.076], [3.482, 5.544, 9.79], [2.121, 0.061, 5.442], [1.067, 1.28, 5.777], [8.649, 6.463, 11.616], [4.037, 5.784, 5.266], [10.129, 0.573, 5.443], [1.368, 8.328, 9.755], [3.575, 5.255, 8.195], [0.416, 9.106, 6.867], [8.226, 1.723, 9.894], [7.108, 8.424, 6.446], [10.286, 3.048, 11.824], [5.492, 5.781, 6.08], [1.964, 9.177, 6.317], [7.273, 10.021, 13.013], [7.78, 7.403, 12.64], [1.657, 3.068, 8.083], [7.347, 8.009, 8.006], [1.256, 3.084, 11.179], [7.899, 6.537, 10.172], [6.373, 9.893, 6.287], [3.533, 6.414, 12.383], [2.031, 4.409, 11.701], [10.486, 8.507, 10.59], [0.985, 2.749, 5.068], [1.237, 5.369, 5.195], [7.125, 8.98, 10.599], [6.233, 7.219, 5.814], [6.572, 4.59, 5.754], [0.334, 4.105, 5.765], [3.381, 8.669, 15.68], [5.321, 0.186, 16.26], [2.901, 7.845, 21.761], [1.138, 2.912, 23.576], [4.65, 6.731, 22.047], [6.395, 5.325, 21.562], [1.17, 1.461, 19.795], [4.661, 1.217, 19.819], [8.154, 0.105, 23.512], [4.258, 7.613, 17.279], [4.646, 2.916, 23.574], [1.144, 0.102, 23.518], [4.643, 1.48, 22.049], [4.88, 6.735, 15.323], [1.15, 6.728, 22.054], [9.632, 5.056, 19.294], [8.141, 2.914, 23.572], [1.005, 8.92, 16.702], [1.358, 2.782, 16.03], [1.224, 9.502, 19.708], [0.487, 0.193, 14.952], [9.892, 4.064, 23.149], [4.026, 4.184, 15.133], [6.185, 5.464, 19.242], [2.888, 0.068, 21.564], [9.968, 0.284, 19.494], [6.268, 2.894, 15.226], [9.776, 9.959, 16.292], [2.892, 4.063, 23.149], [2.938, 0.154, 19.404], [6.393, 2.596, 21.754], [1.138, 7.961, 18.483], [4.642, 5.355, 23.515], [1.14, 1.478, 22.047], [4.656, 8.163, 23.576], [8.071, 7.869, 17.985], [1.228, 6.568, 19.961], [6.395, 4.065, 23.143], [8.149, 8.164, 23.574], [6.4, 7.848, 21.752], [2.338, -0.034, 15.69], [0.884, 4.13, 19.542], [9.893, 5.324, 21.568], [2.794, 5.162, 19.438], [6.177, 7.156, 17.835], [9.903, 9.316, 23.145], [9.903, 7.846, 21.76], [5.089, 3.822, 19.701], [2.565, 0.912, 17.505], [5.61, 4.66, 17.411], [1.154, 8.161, 23.581], [7.862, 5.16, 15.499], [6.465, 2.385, 19.566], [1.033, 2.747, 17.954], [8.145, 1.48, 22.043], [6.402, 9.313, 23.144], [8.062, 6.614, 19.726], [3.456, 8.974, 18.479], [6.397, 0.071, 21.562], [8.141, 5.357, 23.521], [8.149, 6.731, 22.048], [4.646, 0.105, 23.517], [2.891, 2.592, 21.764], [9.898, 0.071, 21.557], [2.886, 5.32, 21.566], [8.799, 8.137, 16.093], [8.255, 1.341, 19.96], [4.478, 6.425, 19.839], [3.439, 1.334, 14.738], [1.144, 5.353, 23.526], [2.901, 9.314, 23.149], [9.973, 6.606, 17.942], [9.892, 2.598, 21.755], [10.058, 1.101, 17.596], [4.062, 2.19, 10.387], [3.186, 7.176, 14.226], [8.624, 4.982, 12.238], [7.783, 4.037, 19.373], [5.683, 1.002, 14.0], [2.127, 3.643, 14.25], [9.863, 4.0, 17.489], [10.008, 6.124, 15.664], [8.528, 2.862, 15.893], [2.866, 3.619, 18.171], [10.22, 4.237, 14.253], [4.349, 2.553, 16.806], [2.661, 6.515, 17.785], [7.184, 9.681, 17.976], [8.731, 0.859, 11.784], [2.765, 8.729, 13.01], [5.874, 4.943, 15.461], [1.659, 6.06, 14.725], [9.623, 9.086, 18.517], [5.32, 8.39, 12.482]]}, "notes_on_the_results": {"known_limit": "Where our DFT code holds a lanthanide's 4f shell in the core, it uses pslibrary's PAW files with an added f projector. That projector was set by agreement with VASP, so a repeat in VASP isn't wholly independent. "}, "run_times": ["melt and quench of 2 cells with the learned potential PET-MAD, 64 runs (165 atoms): 2,199 to 6,314 s each on 4 vCPUs (AMD EPYC, Intel Xeon).", "r²SCAN relaxation in our DFT code, 126 runs (165 atoms): 157 to 1,215 s each on 16 vCPUs (AMD EPYC, Intel Xeon).", "HSE06 single point in our DFT code, 4 runs (165 atoms): 413 to 1,012 s each on 16 vCPUs (AMD EPYC, Intel Xeon)."]}